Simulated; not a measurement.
{"formula": "SrAgScSe3", "space_group": "Pnma", "property": "band gap", "method": {"name": "HSE06, without phonons or spin–orbit coupling, but for the values that name the coupling", "program": "dft", "known_error": "In our tests on 80 compounds of Cu or Ag, HSE06 missed the measured gap by 0.35 eV on average, and was usually too narrow."}, "values": {"band_gap_eV": 1.7, "gap_type": "direct", "valence_top_at": "Γ", "conduction_bottom_at": "Γ", "least_direct_gap_eV": 1.7, "band_gap_with_spin_orbit_eV": 1.67}, "structure": {"cell": {"a": 13.66, "b": 4.068, "c": 10.499}, "sites": [["Ag", "4c", 0.0043, 0.25, 0.0917], ["Sr", "4c", 0.2692, 0.25, 0.5481], ["Sc", "4c", 0.4857, 0.25, 0.8328], ["Se", "4c", 0.1181, 0.25, 0.8651], ["Se", "4c", 0.1427, 0.25, 0.2622], ["Se", "4c", 0.4017, 0.25, 0.0657]], "relaxed_in": "r²SCAN", "starting_structure": "a calculated one from the Open Quantum Materials Database"}, "ground_state": {"method": "r²SCAN", "program": "dft", "energy_above_hull_meV_per_atom": 16, "band_gap_eV": 1.16, "magnetic_order": "none"}, "notes_on_the_results": {"notes": ["The gap with spin–orbit coupling is HSE06's, less the 0.03 eV that the coupling takes from the gap in r²SCAN on this structure."]}, "run_times": {"this_property": ["HSE06 single point (24 atoms, 32 k-points): 80 s on 32 vCPUs (Intel Xeon).", "r²SCAN+SOC single point with band energies (24 atoms, 20 k-points, with a search for the band edges over many further k-points): 42 s on 16 vCPUs (Intel Xeon).", "Together these used 54 vCPU-minutes.", "Of these, the runs added for a study of the band edges with spin–orbit coupling (methods run: r²SCAN+SOC) used 11 vCPU-minutes.", "A calculation may also rest on runs that weren't added for it."]}}